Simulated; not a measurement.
{"material": "amorphous W₇₅Al₁₈Ta₇", "nominal_atomic_percent": {"Al": 18.0, "Ta": 7.0, "W": 75.0}, "how_its_cells_were_made": "The learned potential PET-MAD-S 1.6 cooled 6 melts of about 100 atoms (starting temperature 3100 to 3600 K) at 38 to 120 K/ps, with its pressure corrected to DFT's, to 45% of their starting temperature, and then to 300 K in a few ps. VASP, in r²SCAN at one k-point, without spin, then relaxed each glass's atoms and volume at 0 K. So fast a quench leaves more disorder than a real glass has, and the composition may really crystallise or unmix.", "cell": "Number 2 of 6. One cell's values scatter about the glass's.", "atoms_in_the_cell": {"Al": 19, "Ta": 7, "W": 77}, "structure": {"method": "A learned potential's quench, relaxed in r²SCAN by VASP.", "cubic_cell_side_angstrom": 11.885, "positions_angstrom": {"Al": [[5.65, 0.95, 0.76], [6.39, 7.39, 6.43], [7.04, 4.77, 6.21], [0.79, 7.42, 10.65], [7.46, 0.8, 8.37], [4.06, 9.99, 9.61], [2.19, 2.7, 10.1], [2.34, 5.08, 11.66], [11.64, 8.19, 1.31], [0.77, 2.11, 7.91], [9.79, 1.52, 7.22], [8.48, 8.77, 5.77], [3.53, 2.71, 0.44], [0.25, 5.42, 2.27], [4.75, 1.81, 10.15], [8.89, 4.16, 11.81], [3.43, 7.49, 5.87], [9.49, 5.47, 9.57], [9.83, 11.18, 5.39]], "Ta": [[10.89, 11.45, 2.82], [7.0, 1.98, 5.96], [8.36, 11.87, 0.97], [1.81, 9.25, 7.94], [0.35, 0.73, 10.51], [0.62, 6.94, 6.18], [6.76, 5.87, 8.95]], "W": [[1.79, 0.42, 3.68], [10.98, 10.73, 0.19], [1.61, 9.88, 11.18], [6.45, 0.37, 3.3], [11.59, 2.44, 3.04], [2.73, 5.44, 4.29], [2.19, 7.23, 1.2], [8.16, 10.26, 3.52], [0.48, 10.26, 5.08], [6.97, 3.61, 3.83], [10.24, 1.75, 0.7], [3.99, 7.94, 2.88], [8.93, 1.4, 3.62], [7.55, 1.99, 10.78], [6.6, 9.78, 8.33], [10.45, 6.36, 4.38], [2.57, 0.18, 9.12], [4.02, 4.72, 9.6], [1.56, 10.03, 2.1], [9.26, 6.18, 6.88], [5.35, 6.03, 4.27], [3.42, 11.78, 11.72], [9.48, 6.58, 1.82], [11.12, 5.56, 11.69], [6.08, 8.48, 10.71], [8.43, 3.51, 8.19], [4.56, 5.34, 7.01], [9.39, 3.64, 5.33], [7.42, 2.62, 1.52], [0.64, 4.76, 9.43], [3.52, 2.4, 7.63], [6.64, 7.84, 1.89], [7.82, 6.71, 11.4], [4.6, 3.45, 5.09], [11.2, 9.82, 9.53], [4.34, 1.95, 2.91], [11.31, 7.01, 8.54], [5.73, 9.28, 4.31], [10.14, 7.91, 11.02], [2.15, 2.48, 5.17], [7.9, 6.52, 4.25], [9.52, 0.44, 10.04], [10.55, 8.87, 3.74], [4.99, 0.28, 7.83], [11.67, 1.26, 5.38], [10.86, 8.9, 6.78], [4.43, 0.35, 5.23], [7.11, 11.18, 5.92], [2.19, 11.87, 6.51], [2.28, 6.52, 8.43], [2.15, 3.46, 2.59], [1.26, 7.62, 3.66], [9.59, 4.08, 2.62], [2.97, 9.82, 4.65], [2.05, 4.48, 6.92], [7.13, 5.27, 1.81], [0.2, 4.42, 4.73], [3.26, 7.6, 10.54], [4.03, 11.13, 2.55], [6.31, 11.41, 10.55], [4.56, 4.65, 2.12], [8.66, 8.06, 8.69], [0.51, 3.21, 0.37], [4.66, 7.7, 8.36], [4.99, 6.34, 0.15], [6.32, 10.27, 1.23], [9.07, 9.13, 1.33], [11.66, 11.48, 7.55], [8.42, 9.88, 10.69], [9.11, 10.63, 7.9], [1.27, 0.71, 1.15], [4.61, 9.81, 6.67], [5.92, 3.15, 8.19], [6.17, 4.15, 11.19], [4.03, 9.2, 0.53], [10.55, 2.89, 9.93], [11.03, 4.22, 7.35]]}}, "density": {"method": "The volume that VASP's r²SCAN gave after the learned potential's quench.", "known_error": "Against 31 measured amorphous metals it was 3% high on average, and its root-mean-square error in a change was 9%.", "g_per_cm3": 15.8}, "resistivity": {"method": "Calculated by the Kubo–Greenwood formula, in r²SCAN without spin, by our plane-wave PAW DFT code, at 500 eV on a shifted 3×3×3 mesh. The formula's delta function is broadened to a half-width of 0.1 eV at 1/e of its height. The conductivity is averaged over the axes. The structure is VASP's relaxed one, with no thermal motion, so the temperature enters only by the Fermi function. Spin–orbit coupling, localisation beyond the cell, and a real sample's impurities, voids and surfaces are left out.", "known_error": "It narrowly missed our bar on 93 measured amorphous metals with under 40% of Mn, Fe and Co. It was about 10% low on average, and the root-mean-square error of the logarithm was 26% (32% among films), against 53% for one constant. By a split made afterwards, the 71 that are based on transition metals give 21% against 28%, with 83% of clearly different pairs in the right order, where our bar is 85%. All ten that measure over 300 µΩ cm came out at 0.4 to 0.7 of that. Only one of the 93 held nitrogen, and none was a boride or phosphide of an early transition metal.", "cautions": ["Some of these results are doubtful; see the notes after them."], "at_300_k_microohm_cm": 164.0, "at_other_broadenings_microohm_cm": {"0.05 eV": 177.0, "0.2 eV": 158.0, "0.4 eV": 151.0}, "notes_on_the_results": {"cautions": ["In this cell, the program found no broadening at which the conductivity is level at 300 K.", "Among the checked alloys that were calculated at 100 to 200 µΩ cm, one constant did as well as this method (22%), so a small difference from another such alloy may not be real."]}}, "density_of_states": {"method": "Our sums over the same levels, in r²SCAN without spin, by our plane-wave PAW DFT code, each broadened by exp(−x²/s²) with s = 0.15 eV, and counting both spins.", "known_error": "It wasn't checked against measurements. A measured Sommerfeld coefficient is larger than the bare one, by the electrons' coupling to vibrations and spins.", "at_the_fermi_level_per_ev_and_atom": 0.57}, "run_times": ["r²SCAN ground state and Kubo–Greenwood sums in our DFT code (103 atoms): 310 s on 16 vCPUs (AMD EPYC)."]}